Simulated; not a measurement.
{"formula": "Mg2ZrRh2", "space_group": "Cmmm", "property": "optical response and colour of a metal", "method": {"name": "r²SCAN", "program": "dft", "known_error": "In our tests on 21 metals, its reflectance near 633 nm missed the measured one by 4 percentage points in the median, but by 19 to 28 in copper, TiN and AuAl₂, and in an earlier test by 38 in VN."}, "notes": ["The spectrum is that of independent particles, without local fields or spin–orbit coupling. The free electrons' damping isn't calculated, but taken as 0.1 eV. The transitions between bands are smeared by 0.1 eV, and their lifetimes, which would smooth peaks and dips, are left out.", "A reflectance is a flat surface's at normal incidence, and the colour is that of its mirror reflection in daylight. They and ε are means over polarisations. The film is free-standing and has that mean ε, and the sunlight is AM1.5G. The sphere is far smaller than the wavelength, and a value for a range is a mean over photon energy.", "The lowest plasmon is taken as the first energy at which ε₁ rises through zero with an ε₂ under 2, or under 5 if that zero is sharp. The strongest peak of energy loss can lie far higher. Over 8 eV ε₁ often grazes zero, so the plasmon can be many eV wide, and another zero could have counted. Its energy hasn't been tested against measurement."], "structure": {"cell": {"a": 3.202, "b": 18.403, "c": 3.166}, "sites": [["Mg", "4i", 0, 0.1735, 0], ["Zr", "2a", 0, 0, 0], ["Rh", "4j", 0, 0.4134, 0.5]], "relaxed_in": "r²SCAN", "starting_structure": "a calculated one from the Alexandria database"}, "values": {"unscreened_plasma_energy_of_free_electrons_eV": 3.82, "least_unscreened_plasma_energy_over_polarisations_eV": 2.92, "polarisation_of_plasmon_and_onset": "along b", "lowest_plasmon_eV": 10.64, "interband_onset_eV": null, "reflectance_percent": {"450 nm": 44, "550 nm": 51, "633 nm": 57, "650 nm": 58}, "permittivity_at_633_nm": {"ε1": -4.7, "ε2": 15}, "interband_ε2": {"0.5 eV": 66, "0.75 eV": 39, "1 eV": 35, "1.25 eV": 34, "1.5 eV": 25, "2 eV": 14, "3 eV": 12, "5 eV": 9.6}, "plasmonic_quality_−ε1/ε2_at_633_nm": 0.31, "colour_CIELAB": {"L*": 77, "a*": 2, "b*": 7, "C*": 7}, "sunlight_absorbed_by_an_opaque_piece_percent": 41, "daylight_through_a_10_nm_film_percent": 32, "width_of_hyperbolic_range_eV": 0.0, "absorption_of_a_small_sphere_in_water_um2_per_um3": {"400 to 700 nm": 20, "700 to 1350 nm": 4.7}, "mean_interband_ε2_from_800_to_2500_nm": 37}, "ground_state": {"method": "r²SCAN", "program": "dft", "energy_above_hull_meV_per_atom": 92, "magnetic_order": "none"}, "notes_on_the_results": {"notes": ["The free electrons' plasma energy is 3.82 eV (3.6 along a, 4.7 along b and 2.9 along c). The plasmon is given for light polarised along b, where the crystal conducts best. That polarisation's ε₁ first rises through zero at 3.67 eV, but with an ε₂ of 7.2 that is too damped to count as a plasmon. The lowest zero that is sharp, or has little loss, is the plasmon at 10.64 eV.", "For light polarised along b, the ε₂ of the transitions between bands is already over 1 at 0.3 eV, the lowest energy that is looked at, so no onset is given. A clear window, in which it stays under 1 just above the plasmon, is looked for only where the plasmon lies under 5 eV.", "At 633 nm, depending on the polarisation, it reflects 53% along a, 62% along b and 57% along c, a contrast of 9 points.", "The absorption of a small sphere of it in water has no strong, clear peak between 0.5 and 5 eV, but rises to 56 μm² per μm³ by 5 eV. The sphere's plasmon needs ε₁ near −3.5 and a small ε₂.", "From 2.18 eV to 3.67 eV, ε₁ is negative for one polarisation and positive for another, and that is the widest of several such stretches. But to count as hyperbolic it has to be larger in size than ε₂ in both, and no such range is 0.05 eV wide. Within that stretch it comes nearest at 2.57 eV, where ε is 2.7 + 12i along a, −2.1 + 8.7i along b and −1.6 + 15i along c."]}, "run_times": {"this_property": ["r²SCAN single point with independent-particle optics (5 atoms, 630 k-points, 315-point k-mesh for the optics, 77 bands, k·p interpolation between the k-points): 43 s on 4 vCPUs (Intel Xeon)."]}}